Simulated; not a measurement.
{"title": "Diffusion of N through Ni₂Al₃, as an interstitial", "series": ["Light impurities in Ni₂Al₃, between the sites", "N in intermetallic compounds, between the sites"], "method": "Plane-wave PAW DFT in VASP 6.6.1, in a neutral periodic cell of the ideal crystal, of fixed size, with no spin–orbit coupling. The supercells have no spin, though PBEsol tested the guest's main structures for a moment. The learned potentials PET-MAD-S 1.6 and PET-OMat-S 1.0 proposed structures and shaped the optimiser's steps, and give none of the values. r²SCAN relaxed them with quicker settings: a coarse 2×2×2 k-mesh, a smearing of 0.2 eV, a cutoff of 400 eV, and softer PAW datasets, some with fewer semicore shells. Those also gave the guest's force constants, by central differences with the host held still. Its final energies are single points at 500 eV, with the recommended or harder datasets, on a 5×5×5 mesh in the coarse mesh's density (Harris's energy), extrapolated from a smearing of 0.1 eV to none. For those each structure was given any symmetry that it had within 0.1 Å, and stretched to those datasets' lattice, which was relaxed at 800 eV. r²SCAN+rVV10, PBEsol and RPBE gave single points at those structures on the coarse mesh, stretched to each one's own lattice (for r²SCAN+rVV10 only to first order, by the pressure), and take r²SCAN's correction for the mesh and its force constants. Each relaxed its own gases and elements.", "search": "Between them the potentials found 21 forms and tried 143 paths. r²SCAN's runs on those that could matter numbered 68 for single points, 9 for relaxations and 7 for searches for saddles. Each new saddle that converged was followed down to its ends. Twenty random cases were searched again, harder and from another seed but with the same potentials. They gave no path that was over 0.02 eV (1%) lower. The guest may push out a host atom that stays near, but the crystal has no other defect. In a real film, grain boundaries are often much faster than the lattice.", "definitions": "A migration barrier is the highest saddle of the lowest path found on which the guest can travel without end in those directions, over its lowest form. Directions are on the conventional cell's three axes. The diffusivity is a lone interstitial's, from harmonic transition-state theory for each hop found, summed over the crystal's network of them. It counts only the guest's own vibrations, and leaves out the host's, tunnelling, recrossing, expansion, melting and changes of phase. The theory fails where a barrier is under a few kT, and an error of 0.1 eV is 0.75 decades at 400 °C. The activation energy and D₀ are those of the tangent to ln D against 1/kT. The permeability is the interstitials' steady flux times a film's thickness, with 1 bar of each named gas on one side and no guest on the other. It assumes a dilute solution, surfaces in equilibrium with the gases, and that no compound of the guest forms, so under a reactive gas it's only a coefficient, to be scaled down to the guest's real activity. A relaxation volume is the defect's swelling of the crystal at a fixed shape: the rise in the cell's pressure times its volume, over the bulk modulus for an even scaling of the perfect crystal. A free crystal's can differ much where the crystal is anisotropic or its atoms shift under pressure, and a small one even in sign. The strain energy is roughly what the even swelling would release, and hasn't been taken off.", "known_errors": "The main method was set against measurements of B, C, N or O in compounds: 1 of its activation energies was off by 8% (0.17 eV too high). That had too few cases for a verdict. Any other quantity here is unchecked. In tests, a still finer mesh moved barriers by up to 0.04 eV (3%) in eight cases, harder datasets at 600 eV by up to 0.01 eV (1%) in six, and a self-consistent density by as much in five. The fine mesh's own correction can be 0.2 eV (about 10%), so the path that the coarse one chose may not be quite the lowest. The cell's size wasn't tested. Relaxation volumes come from the coarse mesh, and were up to 12% off for five interstitials, and probably about 20% for copper's vacancy, though one doubtful test gave 50%. A hop that seemed to lie well under the highest had only one single point, which can miss its top.", "doubts": ["Some of these results are doubtful; see the notes after them."], "host": {"name": "Ni₂Al₃", "structure": "Ni₂Al₃ type", "space_group": "P-3m1 (164)", "r²SCAN lattice constants, Å": [4.002, 4.001, 4.866], "r²SCAN bulk modulus, under a uniform stretch with no relaxation, GPa": 145, "supercell": "90 sites, about 12 Å or more from their images", "formation energy, eV per atom": {"r²SCAN": -0.65, "r²SCAN+rVV10": -0.64, "PBEsol": -0.62, "RPBE": -0.6}, "r²SCAN mean Bader charges, e": {"Ni": -2.64, "Al": 1.76}}, "traps": "In r²SCAN, the Al vacancy binds this guest by 0.89 eV. That vacancy isn't a plain one: with the guest a host atom takes another element's site. In r²SCAN, the Ni vacancy binds this guest by 1.25 eV. Such traps lower the effective diffusivity, but not the steady permeation by interstitials.", "values": {"migration barrier within the (0 0 1) plane, eV": {"static": {"r²SCAN": 0.71, "r²SCAN+rVV10": 0.73, "PBEsol": 0.66, "RPBE": 0.61}, "with zero-point energies": {"r²SCAN": 0.69, "r²SCAN+rVV10": 0.72, "PBEsol": 0.65, "RPBE": 0.6}}, "migration barrier in all three dimensions, eV": {"static": {"r²SCAN": 2.05, "r²SCAN+rVV10": 2.09, "PBEsol": 1.88, "RPBE": 1.91}, "with zero-point energies": {"r²SCAN": 2.04, "r²SCAN+rVV10": 2.08, "PBEsol": 1.87, "RPBE": 1.89}}, "agreement": "r²SCAN, r²SCAN+rVV10, PBEsol and RPBE put the lowest static barrier from 0.61 to 0.73 eV, a spread of 17% of r²SCAN's value.", "diffusivity in the fastest direction": {"direction, in r²SCAN at 400 °C": "within the (0 0 1) plane", "log₁₀ D, with D in m²/s": {"100 °C": {"r²SCAN": -17.1, "r²SCAN+rVV10": -17.4, "PBEsol": -16.4, "RPBE": -15.9}, "400 °C": {"r²SCAN": -13.0, "r²SCAN+rVV10": -13.1, "PBEsol": -12.6, "RPBE": -12.4}, "800 °C": {"r²SCAN": -11.1, "r²SCAN+rVV10": -11.2, "PBEsol": -10.8, "RPBE": -10.7}}, "activation energy at 400 °C, eV": {"r²SCAN": 0.68, "r²SCAN+rVV10": 0.7, "PBEsol": 0.63, "RPBE": 0.6}, "log₁₀ D₀ at 400 °C, with D₀ in m²/s": {"r²SCAN": -7.9, "r²SCAN+rVV10": -7.9, "PBEsol": -7.9, "RPBE": -7.9}}, "diffusivity in the slowest direction": {"direction, in r²SCAN at 400 °C": "along [0 0 1]", "log₁₀ D, with D in m²/s": {"100 °C": {"r²SCAN": -34.0, "r²SCAN+rVV10": -34.5, "PBEsol": -31.8, "RPBE": -32.2}, "400 °C": {"r²SCAN": -21.7, "r²SCAN+rVV10": -22.0, "PBEsol": -20.5, "RPBE": -20.8}, "800 °C": {"r²SCAN": -16.0, "r²SCAN+rVV10": -16.2, "PBEsol": -15.3, "RPBE": -15.4}}, "activation energy at 400 °C, eV": {"r²SCAN": 2.03, "r²SCAN+rVV10": 2.07, "PBEsol": 1.87, "RPBE": 1.91}, "log₁₀ D₀ at 400 °C, with D₀ in m²/s": {"r²SCAN": -6.5, "r²SCAN+rVV10": -6.5, "PBEsol": -6.5, "RPBE": -6.5}}, "log₁₀ of the permeability in the fastest direction, in atoms m⁻¹ s⁻¹": {"under N₂": {"100 °C": {"r²SCAN": -1.1, "r²SCAN+rVV10": 0.4, "PBEsol": 1.0, "RPBE": -4.9}, "400 °C": {"r²SCAN": 7.1, "r²SCAN+rVV10": 7.9, "PBEsol": 8.3, "RPBE": 5.0}, "800 °C": {"r²SCAN": 10.9, "r²SCAN+rVV10": 11.5, "PBEsol": 11.7, "RPBE": 9.6}}, "under NH₃ and H₂": {"100 °C": {"r²SCAN": -4.4, "r²SCAN+rVV10": -2.9, "PBEsol": -5.6, "RPBE": -6.0}, "400 °C": {"r²SCAN": 7.8, "r²SCAN+rVV10": 8.6, "PBEsol": 7.2, "RPBE": 6.9}, "800 °C": {"r²SCAN": 13.7, "r²SCAN+rVV10": 14.2, "PBEsol": 13.3, "RPBE": 13.1}}}}, "the lowest form, in r²SCAN": {"form": "The guest lies 1.19 Å from the nearest site, which is one of Ni. Site with no atom of its own within 0.7 Å: Ni (1.2 Å from the guest). An atom of Ni (4.2 Å from the guest) lies off the sites, or shares one.", "guest's nearest atoms' distances, Å": {"Al": [1.84, 1.94, 1.96, 1.96]}, "guest's Bader charge, e": -2.38, "guest's Bader volume, Å³": 17.0, "quanta of the guest's vibrations, meV": [34, 65, 81], "relaxation volume, Å³": 2.4, "strain energy of the fixed cell, eV": 0.0, "atoms around the guest (x y z from it, Å)": "Al 0.00 -0.77 -1.68; Al 0.00 1.35 1.39; Al 1.92 0.38 -0.14; Al -1.92 0.38 -0.14; Ni -2.04 0.41 2.37; Ni 2.04 0.41 2.37; Al 0.00 -3.25 -0.11; Al -1.99 -1.95 1.72; Al 1.99 -1.95 1.72; Ni 2.02 0.37 -2.61; Ni -2.02 0.37 -2.61; Al 0.00 -0.87 3.25; Ni 2.01 2.65 0.88; Ni -2.01 2.65 0.88"}, "the highest saddle for travel in all three dimensions, in r²SCAN": {"on a hop in which": "the guest moves 3.01 Å", "form": "The guest lies 1.36 Å from the nearest site, which is one of Ni.", "guest's nearest atoms' distances, Å": {"Ni": [1.8, 1.8], "Al": [1.98, 1.98, 2.1, 2.1]}, "guest's Bader charge, e": -2.15, "guest's Bader volume, Å³": 12.7, "quanta of the guest's vibrations across the path, meV": [48, 97], "relaxation volume, Å³": 11.4, "strain energy of the fixed cell, eV": 0.05, "atoms around the guest (x y z from it, Å)": "Ni 0.00 -1.54 0.92; Ni 0.00 1.54 -0.92; Al -1.98 0.00 0.00; Al 1.98 0.00 0.00; Al 0.00 1.26 1.68; Al 0.00 -1.26 -1.68; Ni -1.99 2.34 0.70; Ni 1.99 2.34 0.70; Ni -1.99 -2.34 -0.70; Ni 1.99 -2.34 -0.70; Al 0.00 -1.23 3.23; Al 0.00 1.23 -3.23"}, "path": {"about": "These hops can be repeated without end, with any steps between forms that differ by under 0.35 Å, which are taken to have no barrier and aren't listed. Energies here are r²SCAN's with the quicker settings, which can be 0.1 eV or more off, over form A, which is the lowest. A form with no energy wasn't fully relaxed in DFT, and its shape may be a learned potential's. A is in none of these hops, so the barrier includes their forms' height over it, and reaching them from A may cost more.", "forms": {"A": {"energy, eV": 0.0, "form": "The guest lies 1.19 Å from the nearest site, which is one of Ni. Site with no atom of its own within 0.7 Å: Ni (1.2 Å from the guest). An atom of Ni (4.2 Å from the guest) lies off the sites, or shares one.", "guest's nearest atoms' distances, Å": {"Al": [1.84, 1.94, 1.96, 1.96]}}, "B": {"energy, eV": 0.09, "form": "The guest lies 1.58 Å from the nearest site, which is one of Ni.", "guest's nearest atoms' distances, Å": {"Al": [1.86, 1.97, 1.97, 1.98], "Ni": [1.87]}}, "C": {"energy, eV": 0.69, "form": "The guest lies 1.41 Å from the nearest site, which is one of Al.", "guest's nearest atoms' distances, Å": {"Al": [1.78, 1.78], "Ni": [2.03, 2.03]}}, "D": {"energy, eV": 0.69, "form": "The guest lies 1.36 Å from the nearest site, which is one of Al.", "guest's nearest atoms' distances, Å": {"Al": [1.77, 1.77], "Ni": [1.98, 1.98]}}}, "hops": [{"from": "B", "to": "C", "in which": "the guest moves 1.06 Å", "top, eV": 0.71}, {"from": "C", "to": "D", "top, eV": null, "note": "No saddle was shown to join these forms. The path is a learned potential's or a straight one, which DFT checked only by single points."}, {"from": "D", "to": "C", "top, eV": null, "note": "No saddle was shown to join these forms. The path is a learned potential's or a straight one, which DFT checked only by single points."}, {"from": "C", "to": "B", "in which": "the guest moves 1.06 Å", "top, eV": 0.71}]}, "notes_on_the_results": {"doubts": ["In the lowest interstitial at least one of the host's atoms has left its own site, which may take a high barrier. The values assume that such an atom stays near, though it may go off altogether and leave the guest with a vacancy. By the quicker settings, the guest in the undisturbed crystal lies about 0.1 eV higher, and would have a higher solution energy, a stronger binding to vacancies and perhaps a lower barrier, by up to that much.", "The hop that limits travel within the (0 0 1) plane has no final energy, so that barrier is rougher.", "The barrier rests on a hop that DFT checked only by single points, as no descent from a saddle confirmed it. Without that hop the quicker settings give 1.65 eV, in place of 0.71."]}, "run_times": ["a perfect crystal, relaxed in r²SCAN in VASP, 4 runs (1 to 5 atoms): 50 to 690 s each on 32 vCPUs (AMD EPYC).", "a perfect crystal, relaxed in PBEsol in VASP, 3 runs (1 to 5 atoms): 27 to 239 s each on 32 vCPUs (AMD EPYC, Intel Xeon).", "a perfect crystal, relaxed in RPBE in VASP, 3 runs (1 to 5 atoms): 27 to 380 s each on 32 vCPUs (AMD EPYC).", "a perfect crystal, relaxed in r²SCAN+rVV10 in VASP, 3 runs (1 to 5 atoms): 52 to 560 s each on 32 vCPUs (AMD EPYC, Intel Xeon).", "a reference gas, relaxed in r²SCAN in VASP, with its vibrations, 3 runs (2 to 4 atoms): 197 to 542 s each on 16 vCPUs (AMD EPYC).", "a reference gas, relaxed in PBEsol in VASP, with its vibrations, 3 runs (2 to 4 atoms): 131 to 211 s each on 16 vCPUs (AMD EPYC).", "a reference gas, relaxed in RPBE in VASP, with its vibrations, 3 runs (2 to 4 atoms): 90 to 210 s each on 16 vCPUs (AMD EPYC).", "a reference gas, relaxed in r²SCAN+rVV10 in VASP, with its vibrations, 3 runs (2 to 4 atoms): 550 to 1,448 s each on 16 vCPUs (AMD EPYC).", "single points in r²SCAN and r²SCAN+rVV10 in VASP, with Bader charges by critic2, and r²SCAN's levels on the fine mesh, 8 runs (90 to 91 atoms): 1,713 to 3,990 s each on 32 vCPUs (AMD EPYC, Intel Xeon).", "a PBEsol single point in VASP, on the coarse mesh, 8 runs (90 to 91 atoms): 414 to 550 s each on 16 vCPUs (AMD EPYC, Intel Xeon).", "a RPBE single point in VASP, on the coarse mesh, 8 runs (90 to 91 atoms): 296 to 1,059 s each on 16 vCPUs (AMD EPYC, Intel Xeon).", "a search for forms and paths with the learned potential PET-MAD-S 1.6, which only proposes structures (91 atoms): 1,097 s on 8 vCPUs (AMD EPYC).", "a search for forms and paths with the learned potential PET-OMat-S 1.0, which only proposes structures (91 atoms): 953 s on 8 vCPUs (AMD EPYC).", "the choice of the next runs, with any further paths from the learned potential PET-MAD-S 1.6, 11 runs: 2 to 755 s each on 4 vCPUs (AMD EPYC, Intel Xeon).", "a r²SCAN single point in VASP, to screen a proposed structure, 68 runs (91 atoms): 313 to 1,186 s each on 16 vCPUs (AMD EPYC, Intel Xeon).", "a r²SCAN relaxation in VASP, with the guest's force constants, 9 runs (91 atoms): 1,209 to 3,356 s each on 32 vCPUs (AMD EPYC, Intel Xeon).", "a r²SCAN search for a saddle in VASP, with the guest's force constants and a descent to its ends, 7 runs (91 atoms): 1,178 to 10,285 s each on 32 vCPUs (AMD EPYC, Intel Xeon).", "PBEsol single points in VASP, with and without spin, 2 runs (91 atoms): 919 to 1,225 s each on 16 vCPUs (Intel Xeon)."]}